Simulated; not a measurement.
{"formula": "La3CuO6", "space_group": "Cmc2_1", "property": "electric field gradients and quadrupole couplings", "method": {"name": "r²SCAN", "program": "dft", "known_error": "In our tests on 74 crystals, none a known magnet or with a U, 83 quadrupole couplings lay typically 10% from the measured ones, but small ones can be far off, and in four salts with nearly degenerate d orbitals Fe's Mössbauer splittings were mostly 1.6 to 3 times too large."}, "notes": ["The gradients are for atoms at rest. Vzz is the tensor's principal value of largest size. A coupling is the size of eQVzz/h, for the isotope's tabulated quadrupole moment Q (Stone, IAEA, INDC(NDS)-0833, 2021). A site's number counts its element's sites in the structure's order.", "The gradients are those of the magnetic state, whose order, uneven filling of the orbitals or slight distortion can give a site a gradient or an asymmetry that the structure's symmetry forbids. Where it makes a site's atoms differ, the largest is given. An NQR line leaves out the hyperfine field of that order, which would split it.", "The remaining notes are on the crystal's structure and ground state.", "r²SCAN can choose the wrong magnetic order, or give one to a crystal that really has none."], "caution": "Some of these results are doubtful; see the notes after them.", "values": {"sites": {"La1": {"Vzz_1e21_V_per_m2": 6.01, "asymmetry": 0.57, "isotope": "139La", "quadrupole_coupling_size_MHz": 30.0, "highest_NQR_line_MHz": 6.2}, "La2": {"Vzz_1e21_V_per_m2": -14.5, "asymmetry": 1.0, "isotope": "139La", "quadrupole_coupling_size_MHz": 72.3, "highest_NQR_line_MHz": 13.8}, "Cu": {"Vzz_1e21_V_per_m2": -8.79, "asymmetry": 0.29, "Vzz_axis": "towards a neighbouring O", "isotope": "63Cu", "quadrupole_coupling_size_MHz": 46.8, "highest_NQR_line_MHz": 23.7}, "O1": {"Vzz_1e21_V_per_m2": 2.41, "asymmetry": 0.32, "isotope": "17O", "quadrupole_coupling_size_MHz": 1.49, "highest_NQR_line_MHz": 0.439}, "O2": {"Vzz_1e21_V_per_m2": 9.22, "asymmetry": 0.15, "isotope": "17O", "quadrupole_coupling_size_MHz": 5.71, "highest_NQR_line_MHz": 1.7}, "O3": {"Vzz_1e21_V_per_m2": 10.2, "asymmetry": 0.15, "isotope": "17O", "quadrupole_coupling_size_MHz": 6.29, "highest_NQR_line_MHz": 1.88}, "O4": {"Vzz_1e21_V_per_m2": -0.99, "asymmetry": 0.68, "isotope": "17O", "quadrupole_coupling_size_MHz": 0.614, "highest_NQR_line_MHz": 0.171}}}, "structure": {"cell": {"a": 9.367, "b": 11.782, "c": 5.731}, "sites": [["La", "4a", 0, 0.1058, 0], ["La", "8b", 0.1941, 0.3924, 0.036], ["Cu", "4a", 0, 0.3112, 0.5675], ["O", "4a", 0, 0.2865, 0.2427], ["O", "4a", 0, 0.4522, 0.7315], ["O", "8b", 0.1499, 0.2424, 0.7395], ["O", "8b", 0.159, 0.0108, 0.2718]], "relaxed_in": "r²SCAN", "starting_structure": "a calculated one from the Alexandria database"}, "ground_state": {"method": "r²SCAN", "program": "dft", "energy_above_hull_meV_per_atom": 85, "magnetic_order": "ferromagnetic"}, "notes_on_the_results": {"notes": ["By Löwdin's projections, Cu's d orbitals hold 9.09 electrons, and dxy + dx²−y² − (dxz + dyz)/2 − dz² is −0.01, with z along the axis of Vzz. These counts move charge from anions to cations, so they compare only between sites with like neighbours, and to about 0.03 electron. A positive imbalance makes Vzz more positive, but uneven p orbitals, which aren't counted, often outweigh it.", "Where the asymmetry is near 1, Vzz's sign and axis say little.", "The remaining notes are on the crystal's structure and ground state.", "Another structure of this formula, one from OQMD in space group P2/m, lies 83 meV per atom below the crystal.", "Without a U, the gap in r²SCAN of a compound with moments on an open d shell can be several times too narrow."]}, "run_times": {"this_property": ["r²SCAN single point with electric field gradients (20 atoms, 128 k-points, spin-polarised): 46 s on 16 vCPUs (AMD EPYC).", "r²SCAN single point (20 atoms, 128 k-points, spin-polarised): 59 s on 16 vCPUs (AMD EPYC).", "Together these used 28 vCPU-minutes."]}}